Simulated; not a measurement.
{"property": "migration barrier of a dopant or an impurity", "host": "CoSi2", "host_structure": "fluorite-type", "guest": "Ga", "defect": "Ga on a site of Co, paired with a vacancy of Co", "definition": "The highest point of the lowest path that was found on which the guest can travel without end in at least one direction, counted from the defect's lowest form (a form is a relaxed local minimum). As for diffusion in equilibrium, the path needn't pass through that form, though a guest that starts there has to get out of it first. In r²SCAN that form isn't the plain pair here, but the same atoms rearranged: Ga 0.3 Å from a site of Si, with a site of Co empty 2.3 Å from its own, and a host atom on another element's site. Only paths on which the vacancy stays within 5.2 Å of the guest's site count, so the path has any way that the vacancy needs round the guest as well as their exchange. At most one host atom may be on a site of another element, and it has to stay near the guest. It leaves out the energy to form the vacancy.", "method": "Plane-wave PAW DFT in our DFT code, on the host's r²SCAN lattice, with the supercell fixed and all atoms free. Forms were relaxed from many starts and joined by climbing-image elastic bands, in r²SCAN at 420 eV, in 96 sites with 2×2×2 k-points. In all it took 48 relaxations and 60 bands in r²SCAN. r²SCAN's barrier is from single points on the deciding structures, at 520 eV with 5×5×5 k-points. It has no spin polarisation. There is no zero-point, thermal, spin–orbit or added dispersion term.", "known_errors": "r²SCAN missed 10 measured activation energies of solutes in Cu and Al by 0.23 eV on average (at worst 0.56 too low). No other host was checked. The search can miss a lower form or path. A second one, with other random starts and twice the effort, moved 3 of 97 barriers by over 0.1 eV. VASP, on the same structures, came within 0.02 eV of 18 r²SCAN barriers of closed-shell defects in hosts with a gap, on average, and 0.11 at worst.", "migration_barrier_eV": {"r2SCAN": 3.34}, "r2SCAN_barrier_is_for_travel": "in all three dimensions", "highest_hop_in_which_the_guest_moves": {"top_over_the_lowest_form_eV": {"r2SCAN": 3.12}, "top_over_its_own_lower_end_in_r2SCAN_as_relaxed_eV": 2.87}, "directions": {"about": "These are r²SCAN's as relaxed, and those by extent count from form A. Directions and planes are in the conventional cell, and stand for their equivalents, which together may span more dimensions than one path does. All but the lowest had a lighter search, and so are upper bounds.", "r2SCAN_barriers_by_extent_of_travel_eV": {"in all three dimensions": 3.33}, "r2SCAN_top_of_the_lowest_path_over_the_lowest_pair_with_no_antisite_eV": 3.13}, "path": {"about": "Structures and energies here are r²SCAN's as relaxed, before the final single points, and energies count from form A. A letter stands for all of a form's copies by symmetry, and a hop may be taken either way. Up to five of the lowest forms are listed, with those on the path. Other atoms than those named may lie well off their sites.", "forms": {"A": {"r2SCAN_energy_eV": 0.0, "is": "Ga 0.3 Å from a site of Si, with a site of Co empty 2.3 Å from its own, and a host atom on another element's site. Nearest to the guest are 2 Co at 2.38 Å, 4 Si at 2.51 to 2.58 Å and 3 Si at 2.79 to 2.97 Å."}, "B": {"r2SCAN_energy_eV": 0.2, "is": "Ga on a site of Co, with a site of Co empty 3.8 Å from its own. Nearest to the guest are 8 Si at 2.47 to 2.50 Å."}, "C": {"r2SCAN_energy_eV": 1.58, "is": "Ga 0.4 Å from a site of Si, with a site of Co empty 2.3 Å from its own, and a host atom on another element's site. Nearest to the guest are 2 Co at 2.27 to 2.31 Å and 4 Si at 2.43 to 2.66 Å."}, "D": {"r2SCAN_energy_eV": 1.58, "is": "Ga 0.3 Å from a site of Si, with a site of Co empty 2.3 Å from its own, and a host atom on another element's site. Nearest to the guest are 2 Co at 2.39 Å, 4 Si at 2.48 to 2.54 Å and 3 Si at 2.81 to 2.95 Å."}, "E": {"r2SCAN_energy_eV": 1.72, "is": "Ga 0.4 Å from a site of Si, with a site of Co empty 2.3 Å from its own, and a host atom on another element's site. Nearest to the guest are 3 Co at 2.29 to 2.39 Å and 4 Si at 2.44 to 2.64 Å."}, "F": {"r2SCAN_energy_eV": 1.87, "is": "Ga on a site of Co, with a site of Co empty 3.8 Å from its own. Nearest to the guest are 1 Co at 2.38 Å and 8 Si at 2.44 to 2.66 Å."}, "G": {"r2SCAN_energy_eV": 2.58, "is": "Ga between the sites, which leaves two sites empty, 3.8 Å apart. Nearest to the guest are 4 Co at 2.42 to 2.51 Å and at least 8 Si at 2.46 to 2.52 Å."}}, "hops": [{"hop": 1, "between": ["B", "A"], "largest_moves": "Si by 2.1 Å and Ga by 2.0 Å", "r2SCAN_energies_along_it_eV": [0.2, 0.44, 0.74, 0.95, 0.79, 0.54, 0.15, 0.0]}, {"hop": 2, "between": ["B", "G"], "largest_moves": "Ga by 2.7 Å", "r2SCAN_energies_along_it_eV": [0.2, 0.42, 1.12, 2.08, 2.83, 3.07, 2.93, 2.68, 2.58]}, {"hop": 3, "between": ["E", "A"], "largest_moves": "Co by 2.5 Å", "r2SCAN_energies_along_it_eV": [1.72, 2.07, 2.81, 3.33, 2.74, 1.22, 0.33, 0.0], "is_the_highest": true}, {"hop": 4, "between": ["F", "E"], "largest_moves": "Si by 2.1 Å and Ga by 2.0 Å", "r2SCAN_energies_along_it_eV": [1.87, 2.14, 2.67, 2.9, 2.76, 2.64, 2.37, 1.9, 1.72]}], "a_sequence_of_hops_that_repeats": [1, 2, 2, 1, 3, 4, 4, 3], "at_the_highest_saddle": "Nearest to the guest are 2 Co at 2.37 Å and 6 Si at 2.51 to 2.90 Å."}, "r2SCAN_as_relaxed_by_sites_in_the_supercell_eV": {"96": 3.33}, "structures": {"about": "The cells are the host's r²SCAN ones. The atoms are those within 4.5 Å of the guest, in Å from it, as r²SCAN relaxed them. The saddle needn't lie beside the lowest form.", "space_group": "Fm-3m (225)", "conventional_cell_ang": [[5.315, 0.0, 0.0], [0.0, 5.315, 0.0], [0.0, 0.0, 5.315]], "supercell_ang": [[0.0, -10.63, 0.0], [-10.63, 0.0, 0.0], [0.0, 0.0, -10.63]], "lowest_form": ["Ga 0.00 0.00 0.00", "Co 1.13 1.54 1.42", "Co -1.54 -1.13 1.42", "Si -1.56 1.55 -1.22", "Si -0.25 -2.52 0.15", "Si 2.52 0.25 0.14", "Si -0.11 0.11 -2.57", "Si -0.22 0.22 2.77", "Si -2.96 0.14 0.20", "Si -0.14 2.96 0.19", "Si 2.42 -2.42 0.12", "Si -0.22 -2.47 -2.55", "Si 2.47 0.22 -2.55", "Si 2.45 0.22 2.79", "Si -0.22 -2.45 2.79", "Si -2.90 -2.47 0.11", "Si 2.47 2.90 0.11", "Si -2.97 0.14 -2.64", "Si -0.14 2.97 -2.64", "Si -0.21 2.87 2.78", "Si -2.87 0.21 2.78", "Co 1.12 -3.76 1.42", "Co 3.76 -1.12 1.42", "Si -2.97 2.97 0.21", "Co -1.52 -3.75 -1.23", "Co 3.75 1.52 -1.23", "Si 2.41 -2.42 -2.54", "Co 1.10 1.52 -3.83", "Co -1.52 -1.10 -3.83", "Co 1.11 -1.11 4.10", "Si 2.44 -2.44 2.78"], "highest_saddle": ["Ga 0.00 0.00 0.00", "Co 1.37 -1.13 -1.56", "Co 1.42 1.52 1.14", "Si -1.23 1.52 -1.57", "Si 0.14 0.20 2.51", "Si 0.08 -2.52 -0.27", "Si -2.61 -0.04 -0.19", "Si 2.72 0.19 -0.23", "Si 0.17 2.90 -0.15", "Si 0.16 0.13 -3.00", "Co -2.44 1.60 1.21", "Si 0.05 -2.43 2.44", "Si -2.53 -0.07 2.56", "Si -2.60 -2.50 -0.22", "Si 2.72 -2.44 -0.21", "Si 2.75 0.19 2.46", "Si 0.10 2.86 2.45", "Si 0.04 -2.48 -2.89", "Si 2.73 2.86 -0.21", "Si 2.74 0.21 -2.87", "Si -2.69 0.12 -2.95", "Si -2.69 3.05 -0.35", "Co 1.34 -3.77 1.11", "Co -1.32 1.49 3.66", "Co 1.39 -1.14 3.77", "Si 0.17 2.93 -3.01", "Co -1.29 -3.78 -1.52", "Si -2.60 -2.48 2.43", "Co -3.93 -1.12 -1.52", "Co 4.09 -1.10 1.11", "Si 2.72 -2.45 2.43", "Co -1.32 4.07 1.09"]}, "warnings_in_any_run_including_those_set_aside": {"cutoff_below_recommended": "The cutoff of 420 eV is below the recommended 500 eV.", "neb_end_point": "The last end point is at least 1.846 eV higher than another geometry on the same side of the energy maximum, so the barrier from this end point is underestimated."}, "run_times": ["a stretch of the search, which is many r²SCAN relaxations and elastic bands, in our DFT code, 5 runs (95 atoms): 1,352 to 6,868 s each on 16 vCPUs (AMD EPYC).", "r²SCAN single point, at the higher cutoff and on the finer mesh, in our DFT code, 6 runs (95 atoms): 238 to 328 s each on 16 vCPUs (AMD EPYC)."]}